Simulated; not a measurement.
{"formula": "Au3SbS3", "space_group": "R3c", "property": "point defect", "of": {"defect": "interstitial H"}, "method": {"name": "HSE06 supercell at one k-point, with the atoms held where r²SCAN left them after a search in PBEsol, and corrected for its size", "program": "VASP 6.6.1, with our DFT code for the band gap and the permittivities, and pydefect 0.10.1 for the correction"}, "notes": ["Charges from +3 to −1 were calculated, in a supercell of 56 atoms whose images lie 11.0 Å apart. There, at one mean-value k-point, away from Γ, VASP relaxed 16 defect structures with PBEsol, and then, with r²SCAN, the best at each charge that the defect held. A relaxation stops, often at its first step in the second functional, once it is predicted to gain under 4 meV more in the first or 8 meV in the second, and that gain is counted. One that runs out of steps may have up to 50 meV left. The size correction (after Kumagai and Oba) uses a static permittivity of 11.7 to 12.6 by axis.", "Only its likeliest places were calculated, so a lower one may have been missed. Only the nearest neighbours are listed, so longer bonds may be left out.", "The remaining notes are on the crystal's structure and ground state.", "The gap in r²SCAN is typically 20 to 30% too narrow, by our tests."], "caution": "Some of these results are doubtful; see the notes after them.", "structure": {"cell": {"a": 10.952, "c": 9.267}, "sites": [["Au", "18b", 0.0628, 0.281, 0], ["Sb", "6a", 0, 0, 0.3147], ["S", "18b", 0.2102, 0.4445, 0.831]], "relaxed_in": "r²SCAN", "starting_structure": "a guess, made by putting other elements into another crystal's structure, and relaxing or resizing it with learned potentials"}, "values": {"host_band_gap_eV": 2.01, "stable_charges": [1, 0, -1], "transition_levels": [{"charges": "+1/0", "above_valence_band_eV": 1.47, "below_conduction_band_eV": 0.53}, {"charges": "0/-1", "above_valence_band_eV": 1.75, "below_conduction_band_eV": 0.26}]}, "ground_state": {"method": "r²SCAN", "program": "our DFT code", "energy_above_hull_meV_per_atom": 3, "magnetic_order": "none"}, "notes_on_the_results": {"notes": ["VASP then ran HSE06 on three of the defect's structures and on the perfect cell, with the atoms held. Those are the states that were stable in r²SCAN or might become so, and the hybrid hasn't tested any other charge. The valence-band top is the perfect cell's highest level, moved by r²SCAN's step from its k-point to the true top, and the gap of 2.0 eV is HSE06's by our DFT code. These values leave out spin–orbit coupling, which narrows the ground state's gap by 0.09 eV.", "As the Fermi level rises through the gap, the defect's charge goes from +1 to 0, then −1. (+1/0) lies 1.47 eV above the valence-band top and 0.53 eV below the conduction-band bottom. (0/−1) lies 1.75 eV above the valence-band top and 0.26 eV below the conduction-band bottom.", "Counting from the valence-band top, the study from r²SCAN's energies, in the same gap, has (+1/0) at 1.46 eV; (0/−1) at 1.63 eV.", "At a charge of +1, it has 1 S at 1.37 Å. At a charge of 0, with one unpaired electron and 59% of the atoms' spin on one Sb and one Au, it has 1 S at 1.37 Å. At a charge of −1, it has 1 Sb at 1.83 Å and 1 Au at 1.88 Å.", "At a charge of −1, HSE06 leaves a force of 0.8 eV/Å, net of any in the perfect cell, on an atom, so that state might gain up to some tenths of an eV by relaxing.", "The remaining notes are on the crystal's structure and ground state.", "Learned potentials relaxed some other structures of this formula and put them higher, and DFT didn't calculate them, so one may still be lower."], "on_the_method": {"known_error": "This sort of defect wasn't checked systematically, but donors' levels deeper than 0.1 eV were 0.3 eV from measured ones on average, and anion vacancies' 0.5 eV."}}, "run_times": {"this_property": ["Our DFT code, r²SCAN single point (14 atoms, 54 k-points): 14 s on 4 vCPUs (Intel Xeon).", "Our DFT code, HSE06 single point with band energies (14 atoms, 54 k-points, bands at 4 k-points): 2.9 min on 16 vCPUs (Intel Xeon).", "Our DFT code, r²SCAN single point with band energies (14 atoms, 4×4×4 k-mesh, bands at 4 k-points): 12 s on 4 vCPUs (Intel Xeon).", "Our DFT code, r²SCAN DFPT Γ-point phonons, permittivity and Born charges with their ground state (14 atoms, 54 k-points, further k-points of its own for the field's response): 61 s on 16 vCPUs (AMD EPYC).", "pydefect, finite-size charge corrections, 18 runs: 2 to 3 s each on 4 vCPUs (AMD EPYC), summing to 44 s.", "Its runs, timed or not, include those on the perfect crystal, and the semilocal search for the defect's structures."]}}